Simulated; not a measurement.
{"formula": "Al0.867Co0.133P", "space_group": "F-43m", "property": "random alloy", "of": {"alloy": "Al1-xCoxP", "x": 0.133}, "method": {"name": "r²SCAN on a special quasirandom cell of 60 atoms, at 0 K and without the entropy of mixing; the gap is HSE06's without spin–orbit coupling, from that cell's highest filled level to its lowest empty one", "program": "The DFT code (the second only in the runs whose times name it), and icet 4.0 for the arrangement", "known_error": "In our tests on 44 magnetic insulators of 3d metals, HSE06 missed the measured gap, mostly an edge of absorption, by 0.7 eV on average, and was usually too wide."}, "notes": ["The gap is that of one small arrangement, whose outermost levels may lie on a few atoms, so it can differ in a larger cell.", "Without a U, r²SCAN's gap in a compound with moments on an open d shell can be several times too narrow, or missing.", "HSE06 can hold up the moments of an open d shell, and open a false gap in a compound that is really a metal, or make a real gap far too wide.", "The cell holds only 4 Co atoms, so it is a rough stand-in for a random alloy.", "The distances are means over each shared site's 4 nearest atoms.", "Our list of phases has no other structure of this formula, so none was compared.", "r²SCAN puts the magnetic metals Cr, Fe and Co too low in energy beside many of their compounds, so one that has been made can seem unstable, most of all where that element is among its competing phases. In our tests, the formation energies of CoSb, Co₂P, Zr₂Co, HfCo₂, FeGe, FeSi and Cr₃Si lay about 0.1 to 0.2 eV per atom above measured ones, but those of Pt's alloys with Cr or Fe (CrPt₃, FePt, FePt₃ and Fe₃Pt) lay about as far below."], "structure": {"cell": {"a": 5.432}, "sites": [[{"Al": 0.867, "Co": 0.133}, "4a", 0, 0, 0], ["P", "4c", 0.25, 0.25, 0.25]], "relaxed_in": "r²SCAN", "starting_structure": "one between the relaxed AlP and CoP, both begun in the structure of AlP, which is a measured one from the Crystallography Open Database"}, "values": {"band_gap_eV": 0.27, "mixing_energy_meV_per_atom": 69.6, "interaction_parameter_eV_per_shared_site": 1.205, "formation_energy_eV_per_atom": -0.588, "net_spin_moment_μB_per_atom": 0.1, "mean_sizes_of_spin_moments_in_atomic_spheres_μB": {"Co": 1.24}, "density_g_per_cm3": 2.58, "volume_Å3_per_atom": 20.03, "volume_above_vegards_law_percent": 1.4, "mean_nearest_neighbour_distances_Å": {"Al–P": 2.37, "Co–P": 2.24}}, "ground_state": {"method": "r²SCAN", "program": "dft", "energy_above_hull_meV_per_atom": 125}, "notes_on_the_results": {"notes": ["Among measured and predicted phases the hull is of AlP (F-43m) and CoP (Pnma), and lies 55 meV per atom below the end members in this structure, from which the mixing energy is taken.", "Neither end member was found to have moments. The cell was first relaxed without spin, and then again from 3 μB on each Co, all parallel. That ended 14.7 meV per atom lower, and gives the values. No other start was tried, so a lower state may exist. A run without spin in both builds of the DFT code puts its energy on the end members' scale, which shifts it by 0.02 meV per atom.", "The structure is the supercell's average, in AlP's symmetry, and the atoms lie up to 0.28 Å from its sites. A learned potential took the relaxation's first steps, and DFT finished it.", "The formation energy is relative to fcc Al, ferromagnetic fcc Co (lower in r²SCAN than its usual form) and black P (measured enthalpies start from red P or else from white P, which lies higher)."]}, "run_times": {"this_property": ["The learned potential PET-MAD, first guess at the structure, which DFT may not use (2 atoms): 13 s on 4 vCPUs (AMD EPYC).", "r²SCAN single point, 10 runs: from 1 s (2 atoms, 12×12×12 k-mesh, light settings) to 80 s (4 atoms, 864 k-points, spin-polarised, light settings) on 4 vCPUs, summing to 2.3 min.", "r²SCAN single point (60 atoms, 96 k-points): 5.3 min on 16 vCPUs (AMD EPYC).", "r²SCAN relaxation, 8 runs (2 atoms): from 4 s (6×6×6 k-mesh, 4 steps) to 74 s (9×9×9 k-mesh, spin-polarised, 6 steps) on 4 vCPUs, summing to 4.6 min.", "r²SCAN relaxation (60 atoms, 36 k-points, 5 steps): 12 min on 16 vCPUs (AMD EPYC).", "r²SCAN single point with band energies, 5 runs (2 atoms): from 1 s (6×6×6 k-mesh, bands at 27 k-points) to 4 s (11×11×11 k-mesh, bands at 232 k-points) on 4 vCPUs (Intel Xeon), summing to 12 s.", "The learned potential PET-OMat, first guess at the structure, which DFT may not use (2 atoms): 8 s on 4 vCPUs (AMD EPYC).", "The learned potential PET-MAD, relaxations of the shaken end members, with the choice of their supercell (60 atoms): 56 s on 4 vCPUs (AMD EPYC).", "icet and the learned potential PET-MAD, search for a special quasirandom structure, and its relaxation to start DFT from (60 atoms): 38 s on 4 vCPUs (AMD EPYC).", "r²SCAN single point, 2 runs (60 atoms, spin-polarised): 2.3 min (36 k-points) and 7.6 min (96 k-points) on 16 vCPUs (Intel Xeon).", "r²SCAN single point (60 atoms, 36 k-points): 2.9 min on 4 vCPUs (Intel Xeon).", "r²SCAN relaxation (60 atoms, 36 k-points, spin-polarised, 7 steps): 9.1 min on 16 vCPUs (Intel Xeon).", "r²SCAN single point with band energies, 3 runs (60 atoms, 96 k-points, spin-polarised): from 13 min (bands at 15 k-points) to 20 min (bands at 89 k-points) on 16 vCPUs (Intel Xeon), summing to 50 min.", "HSE06 single point with band energies, 3 runs (60 atoms, 8 k-points, spin-polarised): from 7.0 min (bands at 6 k-points) to 22 min (bands at 14 k-points) on 32 vCPUs (Intel Xeon), summing to 45 min.", "HSE06 single point (60 atoms, 8 k-points, spin-polarised): 70 min on 32 vCPUs (Intel Xeon).", "Together these used 86 vCPU-hours.", "Its runs, timed or not, include those on its pure end members."]}}